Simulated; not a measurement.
{"formula": "Sr5In2Bi", "space_group": "I4/mcm", "property": "plasma frequency and Fermi velocity", "method": {"name": "r²SCAN", "program": "The DFT code and BoltzTraP2 26.3.1", "known_error": "In our tests on 28 metals, its plasma frequencies missed the measured ones by 13% in the median and were mostly too high, most of all in the magnets Fe and FeSn, at 1.7 and 2.6 times the measured."}, "notes": ["BoltzTraP2 interpolated the bands from 288 irreducible k-points. The sums over the Fermi surface are at 300 K, without spin–orbit coupling. The plasma frequency is Drude's, unscreened. All electrons are taken to have one mean free path λ, which isn't calculated. Correlations that make electrons heavier are left out.", "These are the figures of the magnetic order that is given, and can change much with that order."], "caution": "The crystal's structure or ground state is in some doubt; see the notes after the results.", "values": {"plasma_frequency_eV": 1.56, "rms_fermi_velocity_1e5_m_per_s": 3.03, "resistivity_times_mean_free_path_1e-16_ohm_m2": 68.7, "lowest_plasma_frequency_eV": 1.47, "highest_plasma_frequency_eV": 1.71, "resistivity_times_mean_free_path_along_best_axis_1e-16_ohm_m2": 58.7, "resistivity_times_mean_free_path_along_worst_axis_1e-16_ohm_m2": 75.1, "spin_polarisation_of_current_percent": -8}, "structure": {"cell": {"a": 8.888, "c": 15.68}, "sites": [["Sr", "4c", 0, 0, 0], ["Sr", "16l", 0.1735, 0.6735, 0.1422], ["In", "8h", 0.3834, 0.8834, 0], ["Bi", "4a", 0, 0, 0.25]], "relaxed_in": "r²SCAN", "starting_structure": "a calculated one from the Alexandria database"}, "ground_state": {"method": "r²SCAN", "program": "dft", "energy_above_hull_meV_per_atom": 18, "magnetic_order": "ferromagnetic", "kind_of_order_is_decided_in_this_method": false}, "notes_on_the_results": {"notes": ["The plasma frequency is 1.47 eV in the ab plane and 1.71 along c, with a root mean square of 1.56.", "The resistivity times λ is 75.1 × 10⁻¹⁶ Ω m² in the ab plane and 58.7 along c, with a harmonic mean of 68.7.", "The mean plasma frequency is 1.06 eV for the majority spin and 1.14 eV for the minority spin, which add in squares. In these sums the two spins have 0.22 and 0.17 states per eV and atom, with root-mean-square velocities of 2.73 and 3.39 × 10⁵ m/s. With one relaxation time, the current's spin polarisation is 8%, in favour of the minority spin.", "The remaining notes are on the crystal's structure and ground state.", "The magnetic order is undecided, since the lowest states are too close to rank with confidence. DFT often gives a metal weak moments that the real one lacks, so this one's may not be real."]}, "run_times": {"this_property": ["r²SCAN single point with band energies, 7 runs (16 atoms, 144 k-points, spin-polarised): from 30 s (bands at 20 k-points) to 1.9 min (bands at 320 k-points) on 16 vCPUs (AMD EPYC), summing to 8.0 min.", "BoltzTraP2, band interpolation and Boltzmann transport, 4 runs (16 atoms, 14 bands): from 3 s (20 irreducible k-points) to 5 s (288 irreducible k-points) on 4 vCPUs (AMD EPYC), summing to 15 s.", "Together these used 2.2 vCPU-hours."]}}